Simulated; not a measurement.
{"film": "Co", "face": "Co(0001)", "precursor": "Co(acac)3", "co_reactants": ["O3"], "abbreviations": {"Hacac": "acetylacetone (enol), C5H8O2", "acac": "acetylacetonate, C5H7O2"}, "about": "A calculated cycle of thermal atomic layer deposition (ALD), in growth on one face of the film itself, so it says nothing of nucleation on another material. Its values are calculated, and use a measurement only where they say so. The precursor and the process may never have been tried, and volatility wasn't calculated. * marks an adsorbed species, (g) a gas and (s) a solid. Formulas show which atoms are joined, and no multiple bonds.", "caveat": "In rev-vdW-DF2's tests of this slab with Cl, CO and an adatom, a finer k-mesh than the energies' moved an energy of adsorption by up to 0.02 eV (1.2%), a wider cell (where the site was the same) by 0.01 eV (0.7%), and more held layers by 0.02 eV (0.9%), where the percentages are of those energies' mean size. r²SCAN+rVV10 makes the clean slab a stronger magnet than rev-vdW-DF2 does (1.80 μB an atom against 1.67), and can stand apart on it: counted from CH₄ and H₂, it puts a C atom 0.67 eV higher, against at most 0.13 on the pure metals without spin.", "series": ["Thermal ALD on Co(0001) with O3, in which the metal's precursor changes", "Thermal ALD on Co(0001) from Co(acac)3, in which the co-reactant changes", "Thermal ALD from Co(acac)3 and O3, in which the film or its face changes"], "conditions": "Co(acac)3 at 10 Pa for 2 s, then O3 at 100 Pa for 10 s, each followed by 5 s in vacuum.", "method": {"slab": "The slab was cut from the crystal at rev-vdW-DF2's lattice (a = 2.478, c = 4.003 Å), and is 6.0 Å thick, with its lowest 50% of atoms held. It's a magnet in rev-vdW-DF2, with up to 1.7 μB on an atom, and the learned potentials that proposed its structures take no spin.", "dft": "Plane-wave PAW DFT in our DFT code. Each adsorbed fragment and each step was calculated alone on a slab about 11 to 14 Å wide. Learned potentials proposed poses and paths, and rev-vdW-DF2 gave the structures and the adsorbates' harmonic vibrations. r²SCAN+rVV10, optB88-vdW and RPBE are single points on those. optB88-vdW is close kin to rev-vdW-DF2, so their agreement shows little. RPBE has no dispersion, and can leave a molecule unbound on those structures, which acts as a false barrier to its landing, so its kinetics means little for bulky precursors.", "network": "The steps were listed by rule: the loss of each ligand, the scissions of small fragments, chosen transfers of H and of ligands, and the ways to volatile products. A step outside that list may be faster. A metal complex or silane that any of our cycles doses is taken only in the pose in which it lands, even where a step makes it on the face. Some have a form that is lower by 0.2 to about 2 eV, so such a step can be far too slow. A larger ligand breaks down only by the one or two routes that a rough search with the learned potential PET-MAD found easiest, and takes H in one order. That choice matters: for one Ru precursor, adding other cycles' carbon fragments cut the growth 7 to 600 times, and the precursor's own deposition thousands of times.", "rates": "Harmonic transition-state theory, on the adsorbates' own modes less a saddle's lowest, with those under 50 cm⁻¹ raised to that, and ideal gases with their full entropy. There's no tunnelling, and equivalent paths count once. Diffusion and a molecule's landing in its adsorbed state are assumed to have no barrier. An atom joins or leaves a solid, with no barrier, as a bare adatom. On a flat face a lone one usually lies well above the solid, so the last ligand may leave more easily at a real step or island. A metal atom can also do so with one of the face's O, as at a kink, and in a further run with one halogen. Either can give etching, which may or may not be real. Where DFT's layers of a compound film's own elements, or of Al or Zn, gather into islands, atoms also pass straight between those and the solids, which can speed etching as well as growth, though a step's values are a lone adatom's. Other atoms first have to leave theirs.", "simulation": "Our own mean-field rate equations, with 15 sites a nm² and nothing fitted to measurements, ran from the clean face for up to 100 cycles. Residues can go on building up for thousands, so even a growth that isn't marked as still changing may later fall, or stop. By-products never return, one with a metal, Si or B but no C or H leaves no faster than its vapour pressure in that functional allows (where it isn't also a reactant, and the calculated solids and 100 Pa of O2 can make it up; RPBE's is often many powers of ten above the others', and can give false etching), and the face keeps its structure. In a cycle, residues stay on top and block the face, and a solid that their chemical potentials favour is only noted. The precursor was also run by itself, on the steps that all its cycles on this face share, and once more with its metal's carbides, nitrides, oxides and phosphides free to grow and one atomic layer of the film within reach. Any carbon of its own can also become graphite, with no barrier, in a third such run, and in no other. In those three its own O, and its N except on a nitride, are crowded as its other fragments are. No other solid has a surface of its own, so the model can miss the growth of an oxide that ends a real window. The cycles ended sooner only where they repeated exactly, or were very slow to integrate. Any others are marked as still changing if their deposit varied by over 5% plus 0.005 atoms a nm² in the last 30, unless they swing. A swing's mean can depend on the time steps. Bare foreign adatoms that are under 1e-20 a site name no solid, unless the face also holds islands of them, or bare carbon chains.", "crowding": "A fragment's binding weakens as in DFT's layers of it, or of one with the same two or more atoms other than H, and steeply beyond the densest, which a small cell can make too sharp for a large ligand. Any other, and NH3, is raised by the layer's spreading pressure times its van der Waals footprint, and if it's volatile by at most its binding. Any attraction in DFT's layers is left out, unless single atoms gather into islands. A gas with a calculated vapour pressure counts as volatile above 1e-4 Pa, a sharp switch that can itself start or stop the growth. Only this cycle's own layers lend their curves, so another cycle on this face may crowd the same fragment differently. A molecule that may lie on top of the layer takes almost no room, so one that evaporates slowly can pile up past a layer. A metal complex's saddle is raised as its reactants are, and any other by the mean of its two sides. There are no hydrogen bonds between unlike species, so NH3 and H2O are hindered too much. In 5678 of our rev-vdW-DF2 calculations of a fragment or a saddle in a layer of another, made after this rule was chosen, the mean rise was 0.52 eV, and 0.80 eV by this rule, whose mean error was 0.50 eV (77% of the rises' mean size). 40% of those layers were of O, CO, Cl or F, and 75% on pure metals. A full layer can jam, since a step's products need their whole size in it, which can give a false lack of growth. Growth can be very sensitive to those sizes: making one residue 7% smaller cut one cycle's a hundredfold, and giving fragments that differ only in H their own sizes, in place of one, moved some onsets by over 200 K, in several functionals alike. The model also assumes that H crowds only H, that bare metal atoms crowd only each other, that a co-reactant's own O, N, halogen, Si, B, Al or Zn species crowd only each other (but for O beside a halide or oxide precursor), and that all the rest crowd each other. In DFT's layers those groups do crowd each other. The assumption stands in for a real layer's defects and for reactions on top of it, so the groups' amounts can add up to more than a real face holds. One further run has a single group. Where a layer was calculated in two cells, and its lone fragment binds more strongly in the wider one than in the narrower, that gain is left out, as is any smaller repulsion."}, "checks_against_measurements": ["This model missed our pass mark against published processes (70% of each outcome right, and temperatures within 50 K, better than guessing their median and 75% in order). So did an earlier version, whose cases guided its changes. It ran at its own doses, on flat faces, and is fitted to no case, but wasn't built blind to any. Growth counted, self-limited or not, at any temperature that the paper tried, unless one foreign solid stayed favoured. The figures are rev-vdW-DF2's. Its new cases are too few for a pass. Of 6 processes that grew the metal, it grew it in 3, but all of those are just old cases with one more dose. In 6 that grew an oxide or a nitride, it grew no metal, but nothing else either. For 7 precursors, its temperatures of decomposition were a mean 219 K from the published ones (42% of the absolute temperature; +162 K with its sign), or 120 K (23%; +40 K) if their carbon can become graphite, against 85 K for guessing their median. Many of the published ones are only upper bounds, and one is disputed. On the old cases, which are no test of the changes, it grew the metal in 19 of the 24 that did (RPBE in 4, and rev-vdW-DF2 in 2 if every adsorbate crowds every other), and wrongly in 3 of the 11 that didn't. It was off by 78 K (16%; +58 K) in 18 lowest reported temperatures of growth, against 47 K for guessing, and by 267 K (50%; +255 K) in 8 of decomposition, or 126 K (24%; +37 K) with graphite, against 86 K. Temperatures outside 50 to 650 °C count as those ends, and without graphite 9 of the 15 precursors didn't decompose below 650 °C. Most of the processes that grew the metal burn the ligands of Ru, Rh or Ir, and none confirms the model's growth from a chloride, or of a silicide or an aluminide.", "The model also missed our pass mark on published processes for Co, Cu, Ni, Pt, W and four nitrides, with no silicide or aluminide among them. They were listed beforehand, but the model was then changed after runs on closely related cycles, and a few weren't calculated. In rev-vdW-DF2 it grew the metal in 13 of 15 that did (7 if every adsorbate crowds every other, and 4 in RPBE), though two of those were only a Cu precursor's own decomposition. The count stayed at 13 until more of nitrogen's steps were added, which made it 14, but that came after these results had been seen, so the gain is no test. It grew the metal in just 2 of 12 more that had been set aside as poorer tests. It grew a conducting nitride in 2 of 10 that did, and only from 450 °C. Of 28 that gave an oxide, another nitride or nothing, it wrongly grew the conductor in 11 (4 with that crowding), and nothing in 14. With O₂ or O₃ as the only co-reactant, all 12 processes of Co, Cu, Ni and W really gave oxides, but it gave the metal in 7. It was off by a mean 122 K (23% of the absolute temperature; +89 K with its sign) in 11 lowest reported temperatures of growth, most of all on the nitrides, against 79 K for guessing their median. In 11 temperatures of decomposition, many only bounds and none on Cu or Ni, it was off by 264 K (51%; +264 K), or 135 K (26%; +84 K) with graphite, against 66 K. Those figures count as 650 °C the 2 that didn't grow below that, and the 7 that didn't decompose (1 with graphite).", "Against the tabulated enthalpies of 26 whole reactions of 12 precursors (halides, carbonyls and RuO₄), for each molecule of precursor, the mean absolute error was 1.57 eV (47% of the mean size) in rev-vdW-DF2, 1.59 (47%) in r²SCAN+rVV10, 1.94 (57%) in optB88-vdW and 1.76 (52%) in RPBE. Every one was too far uphill in every method, so the methods' spread doesn't show this error. VASP repeated three of them in all but RPBE, and was a further 0.05 to 0.36 eV uphill (2% to 13% of the error). In rev-vdW-DF2, 93 differences between them of over 0.3 eV (5.1 on average) were 15% off, and 95% had the right sign. So rev-vdW-DF2 missed our pass mark (0.5 eV and 15%). For 3 that burn two precursors' ligands, the mean absolute error was 5.53 eV (8.9% of the mean size) in rev-vdW-DF2, 4.46 (7.1%) in r²SCAN+rVV10, 5.67 (9.1%) in optB88-vdW and 4.88 (7.8%) in RPBE. So rev-vdW-DF2 missed our pass mark (the same).", "Against 15 barriers of small molecules on Ru, Rh, Ir and NiAl, derived from measurements (three are those of functionals that match molecular beams, one of them RPBE), the mean absolute error was 0.41 eV (46% of the mean size) in rev-vdW-DF2, 0.50 (55%) in r²SCAN+rVV10, 0.35 (39%) in optB88-vdW and 0.16 (18%) in RPBE. On average rev-vdW-DF2 put the 7 from the gas 0.56 eV (77%) too low, the 5 splittings on the surface 0.29 eV (31%) too low and the 3 recombinations 0.28 eV (22%) too high. In rev-vdW-DF2, 29 differences between them of over 0.2 eV (0.87 on average) were 58% off, and 86% had the right sign. So rev-vdW-DF2 missed our pass mark (0.2 eV and 25%, with differences under 50% off and 85% right in sign). RPBE met it. Trends between faces are barely tested. No measured case had a halogen, a precursor or a large ligand, or was on Mo or a silicide.", "Against 9 binding energies of H, O and small molecules on Ru, Rh and Ir, derived from measurements, the mean absolute error was 0.33 eV (29% of the mean size) in rev-vdW-DF2, 0.49 (43%) in r²SCAN+rVV10, 0.33 (29%) in optB88-vdW and 0.29 (25%) in RPBE. In rev-vdW-DF2, all of them were too strong. RPBE's error is mostly that of NH₃ and two alkanes, which it binds too weakly or not at all. In rev-vdW-DF2, 7 differences between them of over 0.2 eV (0.61 on average) were 25% off, and 100% had the right sign. So rev-vdW-DF2 missed our pass mark (0.2 eV and 25%, with differences under 50% off and 85% right in sign). Trends between faces are barely tested. No measured case had a halogen, a precursor or a large ligand, or was on Mo or a compound."], "this_network": {"fragments": 74, "steps": {"with a saddle": 126, "with no saddle on their lowest proposed path": 4, "with an estimated top": 9, "dropped, since a fragment of theirs falls apart by itself": 1}, "layers": 11}, "how_steps_are_given": "Each functional's list is the reaction energy and the barrier (electronic, in eV), and log10 of the rate constant per second at 200, 300 and 400 °C. All are for the bare face, and count from reactants that lie apart, so crowding changes them. A rate is the constant times each reactant's coverage, and a landing's is for one site at its dose's pressure. The bonds and the prefactor are rev-vdW-DF2's, and the prefactor goes with the electronic barrier at 300 °C. The lists of fastest steps rank only scissions, chosen transfers and desorption, and not additions or most other reverse steps, which may be faster.", "cycle": {"simulation": "rev-vdW-DF2's at 325 °C", "outcome": "self-limited growth", "its last cycle's balance for each Co atom, to two figures, without traces but with side reactions, which an endless supply of gas can make huge": "Co(acac)3(g) + 9.9e+06 O3(g) → Co(s) + 14 CO2(g) + 1.4 CO(g) + 10 H2(g) + 1.5e+07 O2(g) + 0.055 H2O(g)", "route": "One closed route along that cycle's net flows, for one unit of Co. Others run beside it, so its net reaction needn't be the balance.", "net": {"reaction": "Co(acac)3(g) + 8 O3(g) → Co(s) + 15 CO2(g) + 21/2 H2(g)", "electronic energy, and free energy at 200, 300 and 400 °C with each gas at 1 bar, in eV": {"rev-vdW-DF2": [-54.92, -66.8, -68.91, -71.03], "r²SCAN+rVV10": [-56.87, -68.75, -70.86, -72.98], "optB88-vdW": [-55.38, -67.26, -69.37, -71.49], "RPBE": [-57.36, -69.24, -71.35, -73.47]}, "agreement": "The functionals agree on the sign at 300 °C, where they differ by up to 2.44 eV, or 3% of its mean size.", "by_other_methods": {"about": "Enthalpy at 298 K, partly from measurement. The gases and the solid's free atoms are in each method, in Gaussians, with rev-vdW-DF2's vibrations. The atoms condense by their elements' measured enthalpies of sublimation (CRC Handbook, 2000), and a compound forms from its elements in rev-vdW-DF2. It has no spin–orbit coupling, whose lowering of a heavy atom would put deposition further downhill. No rate or simulation uses it. Against the tabulated enthalpies of 12 reductions of gaseous halides and oxides by H₂, the mean absolute error was 0.46 eV (20% of the mean size) in ωB97M-V, 0.55 (23%) in ωB97M(2) and 0.35 (15%) in CCSD(T). So ωB97M-V missed our pass mark (0.5 eV and 15%). On the 26 reactions by which the slabs' methods were checked, the mean absolute error was 0.72 eV (21% of the mean size) in ωB97M-V, 0.85 (25%) in ωB97M(2) and 0.32 (9.4%) in CCSD(T). On the 3 that burn ligands, the mean absolute error was 1.68 eV (2.7% of the mean size) in ωB97M-V, 1.68 (2.7%) in ωB97M(2) and 0.32 (2.1%) in CCSD(T) (on the 1 that gave a value). No scored case had Rh or Ir. The double hybrid ωB97M(2) can break down on Ni and Co complexes: it gives 4.0 eV for Ni(CO)4 → Ni + 4 CO, over twice CCSD(T)'s 1.9. No scored case had Co.", "enthalpy_at_25_°C_eV": {"ωB97M-V": -62.87, "ωB97M(2)": -62.37}}}, "doses": [{"dose": "Co(acac)3", "sum": "Co(acac)3(g) + 6 O* → Co(s) + 6 CO2(g) + 21/2 H2(g) + 9 C*", "steps": [{"step": "Co(acac)3(g) → Co(acac)3*", "rev-vdW-DF2": [-2.61, 0.0, 3.6, 3.6, 3.6], "r²SCAN+rVV10": [-3.41, 0.0, 3.6, 3.6, 3.6], "optB88-vdW": [-2.55, 0.0, 3.6, 3.6, 3.6], "RPBE": [1.96, 1.96, -24.6, -21.2, -18.7]}, {"step": "Co(acac)3* → Co(acac)2* + acac*", "note": "Its lowest proposed path only rose, with no saddle, so the barrier is a lower bound for that path.", "rev-vdW-DF2": [-0.54, 0.28, 9.9, 10.4, 10.7], "r²SCAN+rVV10": [-0.17, 0.4, 8.6, 9.3, 9.8], "optB88-vdW": [-0.4, 0.27, 10.0, 10.5, 10.8], "RPBE": [-0.06, 0.15, 11.2, 11.5, 11.7], "log10_prefactor": 12.8}, {"step": "Co(acac)2* → Co(CH3C(O)CHC(CH2)O)(acac)* + H*", "rev-vdW-DF2": [-0.37, 0.32, 10.5, 10.9, 11.2], "r²SCAN+rVV10": [-0.37, 0.38, 9.9, 10.4, 10.7], "optB88-vdW": [-0.29, 0.43, 9.4, 10.0, 10.4], "RPBE": [-0.11, 0.6, 7.6, 8.5, 9.1], "bonds_at_the_saddle": "C–H 1.46 Å", "log10_prefactor": 13.7}, {"step": "Co(CH3C(O)CHC(CH2)O)(acac)* → Co(acac)* + CH3C(O)CHC(CH2)O*", "note": "Its lowest proposed path only rose, with no saddle, so the barrier is a lower bound for that path.", "rev-vdW-DF2": [0.42, 0.75, 6.0, 7.2, 8.1], "r²SCAN+rVV10": [0.27, 0.29, 10.9, 11.3, 11.6], "optB88-vdW": [0.57, 0.84, 5.0, 6.5, 7.5], "RPBE": [0.26, 0.73, 6.1, 7.4, 8.2], "log10_prefactor": 13.8}, {"step": "Co(acac)* → Co(CH3C(O)CHC(CH2)O)* + H*", "rev-vdW-DF2": [-0.4, 0.44, 9.1, 9.8, 10.3], "r²SCAN+rVV10": [-0.47, 0.38, 9.8, 10.4, 10.8], "optB88-vdW": [-0.26, 0.45, 9.0, 9.7, 10.2], "RPBE": [-0.11, 0.32, 10.4, 10.9, 11.2], "bonds_at_the_saddle": "C–H 1.44 Å", "log10_prefactor": 13.7}, {"step": "Co(CH3C(O)CHC(CH2)O)* → Co* + CH3C(O)CHC(CH2)O*", "rev-vdW-DF2": [0.38, 0.68, 4.9, 6.2, 7.1], "r²SCAN+rVV10": [0.38, 0.38, 8.3, 9.0, 9.5], "optB88-vdW": [0.34, 0.62, 5.5, 6.7, 7.5], "RPBE": [0.35, 0.68, 4.8, 6.1, 7.0], "bonds_at_the_saddle": "Co–O 2.65 Å", "log10_prefactor": 12.1}, {"step": "acac* → CH3C(O)CHC(CH2)O* + H*", "rev-vdW-DF2": [-0.12, 0.85, 5.8, 7.1, 8.1], "r²SCAN+rVV10": [-0.06, 0.93, 4.9, 6.4, 7.5], "optB88-vdW": [0.0, 0.94, 4.8, 6.3, 7.4], "RPBE": [0.15, 1.02, 3.9, 5.6, 6.8], "bonds_at_the_saddle": "C–H 1.54 Å", "log10_prefactor": 14.6}, {"step": "CH3C(O)CHC(CH2)O* → CH2C(O)CHC(CH2)O* + H*", "times": "3", "rev-vdW-DF2": [-0.13, 0.78, 6.0, 7.2, 8.1], "r²SCAN+rVV10": [-0.29, 0.96, 4.1, 5.7, 6.8], "optB88-vdW": [-0.01, 0.84, 5.4, 6.7, 7.7], "RPBE": [0.14, 0.9, 4.7, 6.2, 7.2], "bonds_at_the_saddle": "C–H 1.51 Å", "log10_prefactor": 14.1}, {"step": "CH2C(O)CHC(CH2)O* → CH2C(O)CHC(CH)O* + H*", "times": "3", "rev-vdW-DF2": [0.21, 0.79, 6.2, 7.5, 8.4], "r²SCAN+rVV10": [0.13, 0.98, 4.2, 5.8, 7.0], "optB88-vdW": [0.27, 0.86, 5.5, 6.9, 7.8], "RPBE": [0.32, 0.91, 4.9, 6.4, 7.5], "bonds_at_the_saddle": "C–H 1.76 Å", "log10_prefactor": 14.5}, {"step": "CH2C(O)CHC(CH)O* → CH2C(O)CHC(C)O* + H*", "times": "3", "rev-vdW-DF2": [0.07, 0.61, 7.7, 8.7, 9.4], "r²SCAN+rVV10": [0.25, 0.79, 5.8, 7.1, 8.0], "optB88-vdW": [0.12, 0.66, 7.1, 8.2, 9.0], "RPBE": [0.15, 0.7, 6.7, 7.8, 8.7], "bonds_at_the_saddle": "C–H 1.65 Å", "log10_prefactor": 14.0}, {"step": "CH2C(O)CHC(C)O* → CC(O)CHCO* + CH2*", "times": "3", "rev-vdW-DF2": [0.73, 0.98, 3.9, 5.6, 6.8], "r²SCAN+rVV10": [1.36, 1.36, -0.2, 2.2, 3.9], "optB88-vdW": [0.77, 1.02, 3.5, 5.2, 6.5], "RPBE": [0.57, 1.0, 3.7, 5.4, 6.6], "bonds_at_the_saddle": "C–C 2.04 Å", "log10_prefactor": 14.2}, {"step": "CC(O)CHCO* → OCCHCO* + C*", "times": "3", "rev-vdW-DF2": [-0.1, 0.62, 6.8, 7.9, 8.6], "r²SCAN+rVV10": [0.21, 0.81, 4.8, 6.2, 7.2], "optB88-vdW": [-0.12, 0.62, 6.8, 7.9, 8.6], "RPBE": [0.04, 0.74, 5.5, 6.8, 7.7], "bonds_at_the_saddle": "C–C 1.92 Å", "log10_prefactor": 13.3}, {"step": "OCCHCO* → CHCO* + CO*", "times": "3", "rev-vdW-DF2": [-0.78, 0.45, 9.2, 10.0, 10.6], "r²SCAN+rVV10": [-0.72, 0.51, 8.6, 9.5, 10.1], "optB88-vdW": [-0.73, 0.47, 8.9, 9.8, 10.4], "RPBE": [-0.91, 0.27, 11.1, 11.5, 11.9], "bonds_at_the_saddle": "C–C 1.73 Å", "log10_prefactor": 13.9}, {"step": "CHCO* → CO* + CH*", "times": "3", "rev-vdW-DF2": [-0.47, 0.44, 8.9, 9.7, 10.2], "r²SCAN+rVV10": [-0.01, 0.66, 6.5, 7.7, 8.5], "optB88-vdW": [-0.53, 0.42, 9.1, 9.8, 10.3], "RPBE": [-0.51, 0.37, 9.6, 10.3, 10.7], "bonds_at_the_saddle": "C–C 1.76 Å", "log10_prefactor": 13.5}, {"step": "CO* + O* → CO2*", "times": "6", "rev-vdW-DF2": [1.2, 1.43, -2.2, 0.5, 2.4], "r²SCAN+rVV10": [1.07, 1.16, 0.7, 2.8, 4.4], "optB88-vdW": [1.15, 1.41, -2.0, 0.6, 2.5], "RPBE": [0.49, 1.3, -0.8, 1.6, 3.3], "bonds_at_the_saddle": "O–C 1.59 Å", "log10_prefactor": 13.0}, {"step": "CO2* → CO2(g)", "times": "6", "rev-vdW-DF2": [0.16, 0.16, 12.5, 12.6, 12.7], "r²SCAN+rVV10": [0.23, 0.23, 11.7, 12.0, 12.1], "optB88-vdW": [0.21, 0.21, 11.9, 12.1, 12.3], "RPBE": [-0.07, 0.0, 13.0, 13.1, 13.1], "log10_prefactor": 14.0}, {"step": "CH2* → CH* + H*", "times": "3", "rev-vdW-DF2": [-0.38, 0.19, 11.6, 11.9, 12.1], "r²SCAN+rVV10": [-0.24, 0.37, 9.7, 10.3, 10.7], "optB88-vdW": [-0.37, 0.22, 11.3, 11.6, 11.8], "RPBE": [-0.31, 0.25, 11.0, 11.4, 11.6], "bonds_at_the_saddle": "C–H 1.58 Å", "log10_prefactor": 13.5}, {"step": "CH* → C* + H*", "times": "6", "rev-vdW-DF2": [0.28, 1.03, 3.3, 5.1, 6.3], "r²SCAN+rVV10": [0.4, 1.22, 1.3, 3.4, 4.9], "optB88-vdW": [0.33, 1.09, 2.7, 4.5, 5.9], "RPBE": [0.44, 1.2, 1.6, 3.6, 5.1], "bonds_at_the_saddle": "C–H 1.66 Å", "log10_prefactor": 14.2}, {"step": "2 H* → H2*, with no saddle by assumption", "times": "21/2", "note": "Many starts of H2* fell apart as they relaxed on the learned potential PET-MAD, so the simulation lets it split and rejoin with no saddle, beside any path that has one. DFT didn't test that.", "reaction_energy_eV": {"rev-vdW-DF2": 0.81, "r²SCAN+rVV10": 0.94, "optB88-vdW": 0.78, "RPBE": 0.78}}, {"step": "H2* → H2(g)", "times": "21/2", "rev-vdW-DF2": [0.29, 0.29, 11.6, 12.0, 12.3], "r²SCAN+rVV10": [0.34, 0.34, 11.0, 11.6, 11.9], "optB88-vdW": [0.22, 0.22, 12.4, 12.7, 12.9], "RPBE": [0.02, 0.02, 13.0, 13.1, 13.1], "log10_prefactor": 14.6}, {"step": "Co* → Co(s)", "reaction_energy_eV": {"rev-vdW-DF2": -1.03, "r²SCAN+rVV10": -0.95, "optB88-vdW": -0.98, "RPBE": -0.94}}]}, {"dose": "O3", "sum": "8 O3(g) + 9 C* → 9 CO2(g) + 6 O*", "steps": [{"step": "O3(g) → 3 O*", "times": "8", "note": "No minimum was found for O3*, whose pieces stand for it.", "rev-vdW-DF2": [-9.59, 0.0, 5.1, 5.0, 5.0], "r²SCAN+rVV10": [-10.3, 0.0, 5.1, 5.0, 5.0], "optB88-vdW": [-9.73, 0.0, 5.1, 5.0, 5.0], "RPBE": [-8.24, 0.0, 5.1, 5.0, 5.0]}, {"step": "C* + O* → CO*", "times": "9", "rev-vdW-DF2": [-0.54, 1.74, -5.0, -1.8, 0.5], "r²SCAN+rVV10": [-0.79, 1.6, -3.5, -0.6, 1.5], "optB88-vdW": [-0.55, 1.76, -5.2, -1.9, 0.4], "RPBE": [-0.97, 1.66, -4.1, -1.0, 1.1], "bonds_at_the_saddle": "C–O 1.80 Å", "log10_prefactor": 13.5}, {"step": "CO* + O* → CO2*", "times": "9", "values": "as above"}, {"step": "CO2* → CO2(g)", "times": "9", "values": "as above"}]}]}, "competing_reactions": {"fastest_steps_of_each_reactant_and_ligand": {"Co(acac)3*": [{"step": "Co(acac)3* → Co(CH3C(O)CHC(CH2)O)(acac)2* + H*, with no saddle by assumption", "note": "Many starts of Co(acac)3* fell apart as they relaxed on the learned potential PET-MAD, so the simulation lets it split and rejoin with no saddle, beside any path that has one. DFT didn't test that.", "reaction_energy_eV": {"rev-vdW-DF2": -0.24, "r²SCAN+rVV10": -0.44, "optB88-vdW": -0.18, "RPBE": -0.1}}, {"step": "Co(acac)3* → Co(acac)2* + acac*", "values": "as above"}, {"step": "Co(acac)3* → Co(CH3C(O)CHC(CH2)O)(acac)2* + H*", "rev-vdW-DF2": [-0.24, 0.61, 7.1, 8.0, 8.7], "r²SCAN+rVV10": [-0.44, 0.97, 3.2, 4.8, 6.0], "optB88-vdW": [-0.18, 0.68, 6.4, 7.5, 8.2], "RPBE": [-0.1, 0.85, 4.5, 5.9, 6.9], "bonds_at_the_saddle": "C–H 1.46 Å", "log10_prefactor": 13.4}, {"step": "Co(acac)3* → Co(acac)3(g)", "rev-vdW-DF2": [2.61, 2.61, -7.3, -2.3, 1.2], "r²SCAN+rVV10": [3.41, 3.41, -15.9, -9.4, -4.8], "optB88-vdW": [2.55, 2.55, -6.7, -1.8, 1.6], "RPBE": [-1.96, 0.0, 13.0, 13.1, 13.1], "log10_prefactor": 20.6}], "acac*": [{"step": "acac* → CH3C(O)CHC(CH2)O* + H*", "values": "as above"}, {"step": "acac* + O* → CH3C(O)CHC(CH2)O* + OH*", "rev-vdW-DF2": [0.19, 1.08, 3.0, 4.8, 6.1], "r²SCAN+rVV10": [0.07, 1.05, 3.3, 5.0, 6.2], "optB88-vdW": [0.29, 1.1, 2.8, 4.6, 5.9], "RPBE": [0.4, 1.11, 2.6, 4.5, 5.8], "bonds_at_the_saddle": "C–H 1.50 Å, H–O 1.15 Å", "log10_prefactor": 14.3}]}, "the_precursor_alone": {"about": "One dose and purge of the precursor on the clean face at 400 °C, in rev-vdW-DF2's simulation.", "gases_given_off_less_taken_up_per_nm2": {"H2(g)": 14, "CO(g)": 7.7, "Co(acac)3(g)": -1.3, "CO2(g)": 0.089}, "left_on_each_nm2": {"C*": 12, "C2*": 0.11}, "one_of_its_routes": "Co(acac)3(g) → Co(s) + 6 CO(g) + 21/2 H2(g) + 9 C*", "steps": [{"step": "Co(acac)3(g) → Co(acac)3*", "values": "as above"}, {"step": "Co(acac)3* → Co(acac)2* + acac*", "values": "as above"}, {"step": "Co(acac)2* → Co(CH3C(O)CHC(CH2)O)(acac)* + H*", "values": "as above"}, {"step": "Co(CH3C(O)CHC(CH2)O)(acac)* → Co(acac)* + CH3C(O)CHC(CH2)O*", "values": "as above"}, {"step": "Co(acac)* → Co(CH3C(O)CHC(CH2)O)* + H*", "values": "as above"}, {"step": "Co(CH3C(O)CHC(CH2)O)* → Co* + CH3C(O)CHC(CH2)O*", "values": "as above"}, {"step": "acac* → CH3C(O)CHC(CH2)O* + H*", "values": "as above"}, {"step": "CH3C(O)CHC(CH2)O* → CH2C(O)CHC(CH2)O* + H*", "times": "3", "values": "as above"}, {"step": "CH2C(O)CHC(CH2)O* → CH2C(O)CHC(CH)O* + H*", "times": "3", "values": "as above"}, {"step": "CH2C(O)CHC(CH)O* → CH2C(O)CHC(C)O* + H*", "times": "3", "values": "as above"}, {"step": "CH2C(O)CHC(C)O* → CC(O)CHCO* + CH2*", "times": "3", "values": "as above"}, {"step": "CC(O)CHCO* → OCCHCO* + C*", "times": "3", "values": "as above"}, {"step": "OCCHCO* → CHCO* + CO*", "times": "3", "values": "as above"}, {"step": "CHCO* → CO* + CH*", "times": "3", "values": "as above"}, {"step": "CO* → CO(g)", "times": "6", "rev-vdW-DF2": [1.79, 1.79, -2.8, 0.4, 2.6], "r²SCAN+rVV10": [1.69, 1.69, -1.8, 1.2, 3.3], "optB88-vdW": [1.71, 1.71, -2.0, 1.0, 3.2], "RPBE": [1.22, 1.22, 3.2, 5.3, 6.8], "log10_prefactor": 16.1}, {"step": "CH2* → CH* + H*", "times": "3", "values": "as above"}, {"step": "CH* → C* + H*", "times": "6", "values": "as above"}, {"step": "2 H* → H2*, with no saddle by assumption", "times": "21/2", "values": "as above"}, {"step": "H2* → H2(g)", "times": "21/2", "values": "as above"}, {"step": "Co* → Co(s)", "values": "as above"}]}, "by_thermodynamics": {"about": "Each reactant's most favourable overall reaction by itself or with the film, whatever its rate, among the calculated solids and this network's gases, by rev-vdW-DF2's free energy at 300 °C.", "Co(acac)3": {"reaction": "Co(acac)3(g) → Co(s) + 27/4 C(s) + 3 CO2(g) + 21/4 CH4(g)", "electronic energy, and free energy at 200, 300 and 400 °C with each gas at 1 bar, in eV": {"rev-vdW-DF2": [-3.37, -8.51, -9.47, -10.42], "r²SCAN+rVV10": [-2.88, -8.03, -8.99, -9.93], "optB88-vdW": [-3.19, -8.34, -9.3, -10.24], "RPBE": [-4.44, -9.58, -10.55, -11.49]}, "agreement": "The functionals agree on the sign at 300 °C, where they differ by up to 1.56 eV, or 16% of its mean size."}, "O3": {"reaction": "9/4 Co(s) + O3(g) → 3/4 Co3O4(s)", "electronic energy, and free energy at 200, 300 and 400 °C with each gas at 1 bar, in eV": {"rev-vdW-DF2": [-7.45, -6.3, -6.08, -5.86], "r²SCAN+rVV10": [-9.33, -8.19, -7.96, -7.74], "optB88-vdW": [-8.06, -6.91, -6.69, -6.47], "RPBE": [-6.02, -4.87, -4.65, -4.43]}, "agreement": "The functionals agree on the sign at 300 °C, where they differ by up to 3.31 eV, or 52% of its mean size."}}, "decomposition_in_the_gas": {"method": "Single points in Gaussian bases in our DFT code, on PBE0-D3(BJ) structures, for the single steps that a search with the learned potential OrbMol-v2 found likeliest. Saddles have transition-state theory's rates, and bonds that break without one a ceiling, from rejoining at every collision. The rates are for 10 Pa of the vapour in 100 Pa of N2, and are forward ones alone, so less is lost where the products rejoin. Surfaces, chains and routes of several steps aren't counted, and can be far faster. Against 5 measured rates of silanes' and aluminium alkyls' eliminations at high pressure, the rates were off by a mean factor of 18.1 in ωB97M-V, 19.8 in PBE0-D3(BJ) and 86.0 in r²SCAN-D4. As free-energy barriers, in ωB97M-V, 8 differences between them of over 0.2 eV (0.68 on average) were 29% off, and 100% had the right sign. So ωB97M-V missed our pass mark (tenfold, with differences under 50% off and 85% right in sign). No transition metal's rate was checked, nor the slowing at low pressure. These rates aren't in the simulation.", "Co(acac)3": {"fastest_at_400_°C": "Co(acac)3 → Co(acac)2 + acac", "doubts": ["Some of these results are doubtful; see the notes after them."], "log10 of a ceiling on the calculated channels' forward rate per second at 200, 300 and 400 °C": {"ωB97M-V": [3.7, 6.5, 6.8], "PBE0-D3(BJ)": [6.1, 6.8, 6.8], "r²SCAN-D4": [-4.1, 0.7, 4.1], "ωB97M(2)": [-4.9, 0.1, 3.5]}, "notes_on_the_results": {"doubts": ["The fastest channel, Co(acac)3 → Co(acac)2 + acac, needs a change of spin, so its real rate may be lower by many powers of ten."]}}, "O3": {"fastest_at_400_°C": "O3 → O2 + O", "log10 of a ceiling on the calculated channels' forward rate per second at 200, 300 and 400 °C": {"ωB97M-V": [0.5, 1.8, 2.7], "PBE0-D3(BJ)": [0.5, 1.8, 2.7], "r²SCAN-D4": [-1.4, 0.2, 1.4], "ωB97M(2)": [0.3, 1.6, 2.5], "CCSD(T)": [-1.6, 0.1, 1.3]}}}}, "simulated_growth": {"about": "Simulated every 25 °C. Growth is the metal's atoms a nm² in the last cycle, and counts from 0.15. It's unlimited, as in chemical vapour deposition, if it's over 30 or if a dose of the precursor by itself still deposits over a quarter as much after 200 to 1,900 s of it, on the shared steps, which lack any traps or routes that this cycle's add. That deposit may then still be changing, by tenfold or more. What one reactant deposits otherwise is named at about that share, and etching is a net loss of the metal. Such rates assume an endless supply of gas. Self-limited growth needn't be saturated, since the cycle may clear the residues that stop a reactant by itself. A window is where growth is self-limited, the metal's share of the deposit is within 9 at.% of the film's, the precursor doesn't go on depositing with its residues, and no foreign solid is named. One is named only if it's favoured at the end of every dose (in unlimited growth, of the precursor's), among the elements and the incomplete set of compounds, nearly all binary, that were calculated. The face also has to hold over one atom a nm² of each of its foreign elements, even if only in whole ligands, so a solid may be favoured within a window too. Of several, the one that gains most for each of its atoms is named, though another may be more stable. All four functionals put every checked deposition from a halide, a carbonyl or RuO4 too far uphill, by about half of its enthalpy's mean size, so a lack of growth, or etching, may be false even where they agree.", "doubt": "With O2 or O3 alone, all 12 checked published processes of Co, Cu, Ni and W gave oxides, which can't grow in these cycles, so the growth of metallic Co is probably false. With no Hubbard U, rev-vdW-DF2 forms CoO from its elements with a static energy of -1.58 eV, 32% less in size than r²SCAN+rVV10's -2.33, so it may miss an oxide. As the precursor lands, a ligand already lets go of much of its hold on the metal, so its binding includes that, and its first barriers aren't those of the whole molecule. Whether a search finds such a form is partly chance, and can make similar precursors' binding differ by over 2 eV. The precursor's carbon has no sink in the model's main runs, so any that stays shuts the face, and limits the growth by assumption. A lack of deposition by the precursor alone, or a window's upper end, is therefore no sign that it's stable. In the other limit, if its carbon can also become graphite with no barrier, which may be too easy, the precursor alone first goes on depositing at 175 °C in rev-vdW-DF2. Only bare C atoms and chains become graphite, so any other fragments can jam the face, and delay that by over 100 K. CoO leaves as fast as its vapour pressure in the model allows at 650 °C in RPBE. That rate is an upper bound, and the pressure can be several powers of ten off, so any etching, onset or end of growth there is unsure. Near or below the simulated amounts of C*, DFT's layers rebuild the face or react, so their saturation is unsure, and a real face may go on reacting. Whether rev-vdW-DF2 has a window rests on which adsorbates are assumed to crowd each other.", "rev-vdW-DF2": {"outcomes": {"50 to 200 °C": "no growth of Co, with solid Co3O4 favoured", "225 to 650 °C": "self-limited growth"}, "°C": [100, 150, 200, 250, 300, 350, 400], "Co in a cycle": [0, 0, 0, 1.6, 1.6, 1.5, 1.6], "Co from the precursor alone, with no sink for its carbon": [0, 0.0053, 0, 0, 0, 0, 0], "Co from the precursor alone, if its residues can form solids, and its carbon graphite, with no barrier": [0, 0.031, 1.4, 28, 280, 1900, 8900], "C left in broken ligands by its first dose": [12, 11, 11, 14, 13, 12, 12], "at_200_°C_where_the_cycles_give_no_growth": {"left_on_each_nm2": {"O*": 16, "CoO(acac)*": 2.6}}}, "r²SCAN+rVV10": {"outcomes": {"50 to 275 °C": "no growth of Co, with solid Co3O4 favoured", "300 to 350 °C": "self-limited growth, with solid Co3O4 favoured", "375 to 650 °C": "self-limited growth"}, "°C": [100, 150, 200, 250, 300, 350, 400], "Co in a cycle": [0, 0, 0, 0, 1.1, 1.1, 1.3], "Co from the precursor alone, with no sink for its carbon": [0.014, 0.0075, 0, 0, 0, 0, 0], "Co from the precursor alone, if its residues can form solids, and its carbon graphite, with no barrier": [0.014, 0.025, 0.29, 2.1, 17, 21, 8.3], "C left in broken ligands by its first dose": [5.4, 10, 12, 12, 11, 10, 9.0], "at_275_°C_where_the_cycles_give_no_growth": {"left_on_each_nm2": {"O*": 19, "CoO(acac)*": 1.5, "Co(CH3C(O)CHC(CH2)O)(acac)2*": 0.44}, "most_limiting_step": "The face is still slowly filling with O, of which the doses remove less than they bring."}}, "optB88-vdW": {"outcomes": {"50 to 225 °C": "no growth of Co, with solid Co3O4 favoured", "250 °C": "self-limited growth, with solid Co3O4 favoured", "275 to 650 °C": "self-limited growth"}, "°C": [100, 150, 200, 250, 300, 350, 400], "Co in a cycle": [0, 0, 0, 1.2, 1.4, 1.5, 1.6], "Co from the precursor alone, with no sink for its carbon": [0, 0, 0, 0, 0, 0, 0], "Co from the precursor alone, if its residues can form solids, and its carbon graphite, with no barrier": [0.0068, 0.15, 5.7, 88, 420, 65, 2.2], "C left in broken ligands by its first dose": [11, 11, 12, 12, 11, 10, 12], "at_225_°C_where_the_cycles_give_no_growth": {"left_on_each_nm2": {"O*": 16, "CoO(acac)*": 2.6}}}, "RPBE": {"outcomes": {"50 to 525 °C": "no growth of Co, with solid Co3O4 favoured", "550 to 650 °C": "no growth of Co"}, "°C": [100, 150, 200, 250, 300, 350, 400], "Co in a cycle": [0, 0, 0, 0, 0, 0, 0], "Co from the precursor alone, with no sink for its carbon": [0, 0, 0, 0, 0, 0, 0], "Co from the precursor alone, if its residues can form solids, and its carbon graphite, with no barrier": [0, 0, 0, 0, 0, 0, 0], "C left in broken ligands by its first dose": [0, 0, 0, 0, 0, 0, 0], "at_400_°C_where_the_cycles_give_no_growth": {"left_on_each_nm2": {"O*": 9.9}}}, "rev-vdW-DF2, if every adsorbate crowds every other": {"50 to 75 °C": "no growth of Co, with solid C favoured", "100 to 650 °C": "no growth of Co, with solid Co3O4 favoured"}}, "one_simulated_cycle": {"about": "Cycle 3 of rev-vdW-DF2's simulation at 325 °C, on each nm². Only the largest amounts are given.", "doses": [{"dose": "Co(acac)3", "gases_given_off_less_taken_up": {"H2(g)": 16, "CO2(g)": 8.3, "CO(g)": 2.2, "Co(acac)3(g)": -1.6, "H2O(g)": 0.087}, "left_after_its_purge": {"C*": 13, "O*": 4.7, "C2*": 0.066}}, {"dose": "O3", "gases_given_off_less_taken_up": {"O2(g)": 23000000, "O3(g)": -16000000, "CO2(g)": 13}, "left_after_its_purge": {"O*": 14}}]}, "simulated_window_up_to_400_°C": {"rev-vdW-DF2": "225 to 400 °C", "r²SCAN+rVV10": "375 to 400 °C", "optB88-vdW": "275 to 400 °C", "RPBE": "none", "agreement": "The functionals disagree on whether there is one.", "rev-vdW-DF2, if every adsorbate crowds every other": "none", "what the precursor's own deposition leaves of each window if its carbon can also become graphite with no barrier": {"rev-vdW-DF2": "none", "r²SCAN+rVV10": "none", "optB88-vdW": "none"}, "caveat": "Within rev-vdW-DF2's window, a long dose of the precursor by itself favours solid C. It might go on decomposing on that solid, which the model can't show, so a real window may end far lower.", "solids_within_a_cycle": "At 325 °C rev-vdW-DF2 favours solid C after Co(acac)3, by 0.75 eV an atom; and Co3O4 after O3, by 0.82 eV an atom. The model keeps such atoms on top, for another dose to remove, so a real film may be less pure, or that solid.", "self-limited growth, without the window's other conditions": {"rev-vdW-DF2": "225 to 400 °C", "r²SCAN+rVV10": "300 to 400 °C", "optB88-vdW": "250 to 400 °C", "RPBE": "none"}}}